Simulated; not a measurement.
{"formula": "TlTiVF6", "space_group": "C2/c", "property": "refractive index and optical absorption", "method": {"name": "r²SCAN+U by independent particles, moved to HSE06's gap, without excitons, local fields, phonons or spin–orbit coupling", "program": "dft", "known_error": "We have no test on magnets, and in our tests on 54 other crystals with direct gaps over 1.2 eV, it missed the refractive index measured below the gap by 3% on average."}, "notes": ["In a magnet one shift for all transitions is crude, and those within an ion's own shell, which colour many such crystals, are missing. If p, d or f levels of Tl form a band edge, spin–orbit coupling mixes them, which can brighten a weak or forbidden transition, though not one that parity forbids, and can shrink the spread between polarisations.", "The onsets share the error of HSE06's gap. In our tests on 44 magnetic insulators of 3d metals, HSE06 missed the measured gap, mostly an edge of absorption, by 0.7 eV on average, and was usually too wide.", "The remaining notes are on the crystal's structure and ground state.", "The crystal's structure is within 0.1 Å of space group P-31c.", "In our tests on five chlorides and bromides, the gap in r²SCAN with a U was up to 1.5 eV too narrow. We have tested no fluoride, whose gap may be several eV too narrow.", "r²SCAN+U can choose the wrong magnetic order, or give one to a crystal that really has none.", "With a U, an order of the d orbitals can distort a crystal far more than it really does."], "caution": "Some of these results are doubtful; see the notes after them.", "values": {"refractive_index_at_long_wavelengths": 1.57, "electronic_permittivity": 2.45, "refractive_index_at_589_nm": 1.59, "refractive_index_at_589_nm_by_polarisation": {"nearly perpendicular to the ab plane": 1.57, "along b": 1.59, "at 5° from a": 1.61}, "birefringence_at_long_wavelengths": 0.02, "birefringence_at_589_nm": 0.037, "abbe_number": 19, "onset_of_direct_absorption_at_1_per_μm_eV": 2.82, "onset_above_band_gap_eV": 0.01, "onset_of_direct_absorption_at_10_per_μm_eV": 6.4, "direct_absorption_at_589_nm_per_μm": 0, "efficiency_of_an_ideal_solar_cell_0.5_μm_thick_by_direct_absorption_percent": 2.7}, "structure": {"cell": {"a": 5.488, "b": 9.577, "c": 11.827, "beta": 90.19}, "sites": [["Tl", "4a", 0, 0, 0], ["Ti", "4e", 0, 0.3348, 0.25], ["V", "4e", 0, 0.6681, 0.25], ["F", "8f", 0.126, 0.4939, 0.1605], ["F", "8f", 0.1722, 0.1908, 0.1607], ["F", "8f", 0.1934, 0.184, 0.6579]], "relaxed_in": "r²SCAN+U (U = 1.4 eV on Ti and 1 eV on V)", "starting_structure": "a calculated one from the Alexandria database"}, "ground_state": {"method": "r²SCAN+U", "program": "dft", "energy_above_hull_meV_per_atom": 55, "magnetic_order": "antiferromagnetic"}, "notes_on_the_results": {"notes": ["Every transition is moved up by 1.25 eV, which makes the least direct gap 2.81 eV, as in HSE06. That is also its band gap.", "The transition across r²SCAN+U's least direct gap is forbidden or nearly so: its Kane energy 2|p|²/m is under 0.01 eV. No transition at that point up to 3.0 eV higher has a mean Kane energy of 1 eV.", "Some polarisation reaches 1 per μm at 2.81 eV, but from 3.00 to 3.53 eV none does, and only at 4.50 eV do they all.", "Sunlight (AM1.5G) offers 3.1 mA/cm² above the band gap of 2.81 eV, of which a film 500 nm thick on a mirror, with no reflection at its front, absorbs 1.2. With only the radiative loss of a perfect absorber with that gap, a film's efficiency would be 2.7%.", "A weaker band lies below the main absorption, and the onset at 1 per μm may be either's.", "The remaining notes are on the crystal's structure and ground state.", "The crystal's relaxation began in space group P-31c with 18 atoms in the primitive cell, and didn't keep that symmetry."]}, "run_times": {"this_property": ["HSE06 single point with band energies (36 atoms, 16 k-points, bands at 2 k-points, spin-polarised): 19 min on 32 vCPUs (AMD EPYC).", "r²SCAN+U single point with independent-particle optics, 2 runs (36 atoms, 60 k-points, spin-polarised): 4.2 min (1 k-point for the optics, 95 empty bands) and 2.9 h (164 empty bands) on 16 vCPUs (AMD EPYC).", "Together these used 58 vCPU-hours."]}}